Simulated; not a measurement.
{"formula": "Mn7AuN2", "space_group": "P4/mmm", "property": "plasma frequency and Fermi velocity", "method": {"name": "r²SCAN", "program": "The DFT code and BoltzTraP2 26.3.1", "known_error": "In our tests on 28 metals, its plasma frequencies missed the measured ones by 13% in the median and were mostly too high, most of all in the magnets Fe and FeSn, at 1.7 and 2.6 times the measured."}, "notes": ["BoltzTraP2 interpolated the bands from 165 irreducible k-points. The sums over the Fermi surface are at 300 K, without spin–orbit coupling. The plasma frequency is Drude's, unscreened. All electrons are taken to have one mean free path λ, which isn't calculated. Correlations that make electrons heavier are left out.", "These are the figures of the magnetic order that is given, and can change much with that order.", "The remaining notes are on the crystal's structure and ground state.", "r²SCAN can give a metal moments that are too large, or that the real one lacks, and can choose the wrong order.", "r²SCAN's large moments on Mn made several metals' volumes over 5% too large in our tests."], "structure": {"cell": {"a": 3.996, "c": 7.992}, "sites": [["Mn", "1a", 0, 0, 0], ["Mn", "1b", 0, 0, 0.5], ["Mn", "1c", 0.5, 0.5, 0], ["Mn", "4i", 0, 0.5, 0.2484], ["Au", "1d", 0.5, 0.5, 0.5], ["N", "2g", 0, 0, 0.2492]], "relaxed_in": "r²SCAN", "starting_structure": "a calculated one, made by putting other elements into a structure from the Materials Project or the Crystallography Open Database and relaxing it with the learned potential PET-OMat"}, "values": {"plasma_frequency_eV": 3.03, "rms_fermi_velocity_1e5_m_per_s": 3.98, "resistivity_times_mean_free_path_1e-16_ohm_m2": 22.8, "lowest_plasma_frequency_eV": 3.02, "highest_plasma_frequency_eV": 3.05, "resistivity_times_mean_free_path_along_best_axis_1e-16_ohm_m2": 22.6, "resistivity_times_mean_free_path_along_worst_axis_1e-16_ohm_m2": 23.3, "spin_polarisation_of_current_percent": 12}, "ground_state": {"method": "r²SCAN", "program": "dft", "energy_above_hull_meV_per_atom": 0, "magnetic_order": "ferrimagnetic"}, "notes_on_the_results": {"notes": ["The plasma frequency is 3.02 eV in the ab plane and 3.05 along c, with a root mean square of 3.03.", "The resistivity times λ is 22.6 × 10⁻¹⁶ Ω m² in the ab plane and 23.3 along c, with a harmonic mean of 22.8.", "The mean plasma frequency is 2.27 eV for the majority spin and 2.01 eV for the minority spin, which add in squares. In these sums the two spins have 0.12 and 0.17 states per eV and atom, with root-mean-square velocities of 4.66 and 3.43 × 10⁵ m/s. With one relaxation time, the current's spin polarisation is 12%, in favour of the majority spin."]}, "run_times": {"this_property": ["r²SCAN single point with band energies, 3 runs (10 atoms, 648 k-points, spin-polarised): from 14 s (bands at 65 k-points) to 22 s (bands at 320 k-points) on 16 vCPUs (AMD EPYC), summing to 53 s.", "BoltzTraP2, band interpolation and Boltzmann transport, 2 runs (10 atoms, 13 bands): 6 s (65 irreducible k-points) and 6 s (165 irreducible k-points) on 4 vCPUs (AMD EPYC).", "Together these used 15 vCPU-minutes."]}}